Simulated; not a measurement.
{"formula": "ZnSnO3", "space_group": "R-3", "property": "point defect", "of": {"defect": "O vacancy"}, "method": {"name": "DD-RSH-CAM supercell at one k-point, with the atoms held where r²SCAN left them after a search in PBEsol, and corrected for its size", "program": "VASP 6.6.1, with our DFT code for the band gap and the permittivities, and pydefect 0.10.1 for the correction", "known_error": "Seven anion vacancies' levels were 0.2 eV from measured ones on average."}, "notes": ["Charges from +2 to 0 were calculated, in a supercell of 80 atoms whose images lie 10.6 Å apart. There, at one mean-value k-point, away from Γ, VASP relaxed six defect structures with PBEsol, and then, with r²SCAN, the best at each charge that the defect held. A relaxation stops, often at its first step in the second functional, once it is predicted to gain under 4 meV more in the first or 8 meV in the second, and that gain is counted. One that runs out of steps may have up to 50 meV left. The size correction (after Kumagai and Oba) uses a static permittivity of 11.8 to 17.7 by axis.", "VASP then ran DD-RSH-CAM on three of the defect's structures and on the perfect cell, with the atoms held. Those are the states that were stable in r²SCAN or might become so, and the hybrid hasn't tested any other charge. The valence-band top is the perfect cell's highest level, moved by r²SCAN's step from its k-point to the true top, and the gap of 4.6 eV is DD-RSH-CAM's by our DFT code. These values leave out spin–orbit coupling, which hardly changes the ground state's gap. DD-RSH-CAM's share of exact exchange falls from 100% at short range to 24% at long range, which is the inverse of the crystal's electronic permittivity, and is half way between at 0.3 Å.", "The remaining notes are on the crystal's structure and ground state.", "A real form can lie above another if it is made at high pressure or temperature. DFT can also misrank two forms, as r²SCAN puts rutile above anatase, and hcp Co above bcc.", "The gap of an oxide of Zn, Cd, In or tetravalent Sn in r²SCAN is often half the real one."], "caution": "Some of these results are doubtful; see the notes after them.", "structure": {"cell": {"a": 5.3, "c": 14.058}, "sites": [["Zn", "6c", 0, 0, 0.1351], ["Sn", "6c", 0, 0, 0.3503], ["O", "18f", 0.0074, 0.3061, 0.2519]], "relaxed_in": "r²SCAN", "starting_structure": "a calculated one from the Materials Project"}, "values": {"host_band_gap_eV": 4.64, "stable_charges": [2, 1, 0], "further_charges_may_be_stable": true, "transition_levels": [{"charges": "+2/+1", "above_valence_band_eV": 3.58, "below_conduction_band_eV": 1.06}, {"charges": "+1/0", "above_valence_band_eV": 3.58, "below_conduction_band_eV": 1.05}]}, "ground_state": {"method": "r²SCAN", "program": "our DFT code", "energy_above_hull_meV_per_atom": 55, "magnetic_order": "none"}, "notes_on_the_results": {"notes": ["As the Fermi level rises through the gap, the defect's charge goes from +2 to +1, then 0. (+2/+1) lies 3.58 eV above the valence-band top and 1.06 eV below the conduction-band bottom. (+1/0) lies 3.58 eV above the valence-band top and 1.05 eV below the conduction-band bottom. No negative state was found to be stable in the gap.", "Counting from the valence-band top, the study from r²SCAN's energies, in HSE06's gap of 3.4 eV, has (+2/+1) at 2.51 eV; (+1/0) at 2.54 eV. That puts (+2/+1) 0.85 eV and (+1/0) 0.81 eV below HSE06's conduction-band bottom.", "At a charge of +2, its 2 nearest Zn (at first 2.03 to 2.29 Å away) move by 0.1 to 0.3 Å outwards, and its 2 nearest Sn (at first 2.04 to 2.12 Å away) move about 0.25 Å outwards. At a charge of +1, with one unpaired electron and 48% of the atoms' spin on one Sn and one O, its 2 nearest Zn (at first 2.03 to 2.29 Å away) move about 0.2 Å outwards, and its 2 nearest Sn (at first 2.04 to 2.12 Å away) move about 0.05 Å outwards. At a charge of 0, its 2 nearest Zn (at first 2.03 to 2.29 Å away) move about 0.15 Å outwards, and its 2 nearest Sn (at first 2.04 to 2.12 Å away) move by up to 0.3 Å inwards.", "At a charge of +1, DD-RSH-CAM leaves a force of 0.9 eV/Å, net of any in the perfect cell, on an atom, so that state might gain up to some tenths of an eV by relaxing.", "No run was made at a negative charge, since the search stops where PBEsol shows no level of the defect's own for more electrons, so such a state isn't ruled out.", "The charge +1 is stable by only 0.01 eV, which is within this method's error, so it may not be stable at all. In our tests on nine oxides of Zn, Cd or main-group metals, DD-RSH-CAM's gap was always wider than the measured one, by 0.7 eV on average. So this gap may be too wide, and levels may lie nearer one edge or both than is given.", "The remaining notes are on the crystal's structure and ground state.", "Another structure of this formula, one from the Materials Project in space group R3c, lies 23 meV per atom below the crystal."]}, "run_times": {"this_property": ["Our DFT code, r²SCAN DFPT permittivity and Born charges with their ground state (10 atoms, 5×5×5 k-mesh, further k-points of its own for the field's response): 15 s on 16 vCPUs (AMD EPYC).", "Our DFT code, RPA@r²SCAN dielectric matrix at one q-point with its ground state (10 atoms, 4 k-points, 1,023 empty bands, 150 eV screening cutoff): 9 s on 16 vCPUs (AMD EPYC).", "Our DFT code, DD-RSH-CAM single point (10 atoms, 98 k-points): 36 s on 16 vCPUs (AMD EPYC).", "Our DFT code, DD-RSH-CAM's screened stand-in single point with band energies (10 atoms, 98 k-points, bands at 1 k-point): 33 s on 16 vCPUs (AMD EPYC).", "Our DFT code, r²SCAN single point (10 atoms, 98 k-points): 5 s on 4 vCPUs (AMD EPYC).", "Our DFT code, HSE06 single point with band energies (10 atoms, 98 k-points, bands at 1 k-point): 27 s on 16 vCPUs (AMD EPYC).", "Our DFT code, r²SCAN single point with band energies (10 atoms, 196 k-points, bands at 4 k-points): 8 s on 4 vCPUs (AMD EPYC).", "Our DFT code, r²SCAN DFPT Γ-point phonons, permittivity and Born charges with their ground state (10 atoms, 5×5×5 k-mesh, further k-points of its own for the field's response): 19 s on 16 vCPUs (AMD EPYC).", "pydefect, finite-size charge corrections, 8 runs: 2 to 3 s each on 4 vCPUs, summing to 19 s.", "Its runs, timed or not, include those on the perfect crystal, and the semilocal search for the defect's structures."]}}